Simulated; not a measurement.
{"formula": "Ag2ZnMnO4", "space_group": "P2/m", "property": "magnetic ordering temperature, exchange couplings and magnons", "method": {"name": "r²SCAN+U (U = 1.7 eV on Mn) fit to collinear orders' energies, with a classical Monte Carlo", "program": "The DFT code and UppASD 6.0.2", "known_error": "On oxides and fluorides with a U it was mostly too low, and came within a quarter of the measured ordering temperature for 7 of 9 in our first test but only 1 of 11 in a second, where it gave 0.1 to 2 times the measured one, and it was far too high for a ferromagnetic iodide."}, "notes": ["The couplings are from the energies of collinear orders, with the relaxed crystal held. 20 runs were made, in cells of up to 32 atoms. The k-meshes have 48 to 100 points.", "The Curie–Weiss temperature is much rougher than an ordering temperature, and can have the wrong sign where couplings compete.", "A coupling's neighbours are the number of such pairs that an atom of its first site has, on average.", "With the same couplings, quantum spins S would have mean-field and Curie–Weiss temperatures (S + 1)/S times as large as these classical ones.", "With a U the couplings and magnons may still be too strong. Classical spins order too low, which can hide that in the temperature.", "The remaining notes are on the crystal's structure and ground state.", "In our tests on oxides, the gap in r²SCAN with a U missed measured ones by 0.5 eV on average, and was about as often too wide as too narrow.", "r²SCAN+U can choose the wrong magnetic order, or give one to a crystal that really has none."], "caution": "Some of these results are doubtful; see the notes after them.", "values": {"neel_temperature_K": 28, "mean_field_temperature_K": 96, "curie_weiss_temperature_K": 74, "model_keeps_the_order": true, "magnon_bandwidth_meV": 36, "fastest_magnon_speed_km_per_s": 2.0, "mean_spins_with_what_they_induce_μB": {"Mn": 3.0}, "chief_couplings": [{"pair": "Mn–Mn", "distance_Å": 2.96, "neighbours": 2, "spins": "parallel", "J_meV": 12.9}, {"pair": "Mn–Mn", "distance_Å": 5.28, "neighbours": 2, "spins": "opposed", "J_meV": -0.34}, {"pair": "Mn–Mn", "distance_Å": 5.92, "neighbours": 2, "spins": "parallel", "J_meV": -1.5}, {"pair": "Mn–Mn", "distance_Å": 6.06, "neighbours": 4, "spins": "opposed", "J_meV": -0.17}, {"pair": "Mn–Mn", "distance_Å": 6.43, "neighbours": 2, "spins": "opposed", "J_meV": -0.18}, {"pair": "Mn–Mn", "distance_Å": 7.04, "neighbours": 2, "spins": "parallel", "J_meV": -0.36}, {"pair": "Mn–Mn", "distance_Å": 7.08, "neighbours": 4, "spins": "opposed", "J_meV": -0.28}]}, "structure": {"cell": {"a": 5.283, "b": 2.961, "c": 6.43, "beta": 106.79}, "sites": [["Ag", "1a", 0, 0, 0], ["Ag", "1e", 0.5, 0.5, 0], ["Zn", "1f", 0, 0.5, 0.5], ["Mn", "1g", 0.5, 0, 0.5], ["O", "2m", 0.136, 0, 0.3385], ["O", "2n", 0.4173, 0.5, 0.6634]], "relaxed_in": "r²SCAN+U (U = 1.7 eV on Mn)", "starting_structure": "a calculated one, made by putting other elements into a structure from the Materials Project or the Crystallography Open Database and relaxing it with the learned potential PET-OMat"}, "ground_state": {"method": "r²SCAN+U", "program": "dft", "energy_above_hull_meV_per_atom": 0, "magnetic_order": "antiferromagnetic"}, "notes_on_the_results": {"notes": ["They are fitted to E = −Σ J e·e over pairs of unit vectors, so a positive J favours parallel spins. There are 7 couplings, out to 7.1 Å, which take in those of longer bonds. The fit misses the energies by 0.16 meV per spin, where those energies span 28 meV per spin.", "All of one atom's couplings add up to: Mn +24.9 meV. In such a sum each counts as positive where it favours this order. In the model, parallel spins lie 2.8 meV per spin above this order, with the structure held.", "This order isn't quite stable in the model, but cooling it in UppASD finds nothing that is lower by a thousandth of its energy.", "In one direction its order has next to no stiffness, since its layers or chains are hardly coupled or since couplings cancel, and a lone layer or chain of such spins never quite orders. So the Monte Carlo's figure is only an estimate: the temperature at which the order spreads across the finite sample that was simulated, or across one of its layers. Whether and where the real crystal orders would depend on its anisotropy and on quantum fluctuations, which are left out.", "The magnons are from linear spin-wave theory without anisotropy. The long waves' speed in the slowest direction couldn't be settled."]}, "run_times": {"this_property": ["r²SCAN+U single point, 20 runs (spin-polarised): from 8 s (16 atoms, 100 k-points) to 21 s (32 atoms, 60 k-points) on 16 vCPUs (AMD EPYC), summing to 4.3 min.", "UppASD, classical Heisenberg Monte Carlo temperature scan with the model's ground state and spin waves (2 spins and 18 couplings per cell, supercells of some thousands of spins): 53 s on 16 vCPUs (AMD EPYC).", "Together these used 84 vCPU-minutes."]}}